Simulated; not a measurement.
{"formula": "LaAcCr2O8", "space_group": "I-4m2", "property": "orbital make-up of the electronic states", "method": {"name": "r²SCAN+U (U = 1 eV on Cr), with Löwdin's projections of the states", "program": "our DFT code", "known_error": "In our tests on eleven compounds of Cr to Ni, VASP's U, which acts on other orbitals than our DFT code's, gave the d states 1 to 9 points more of the valence edge, in one made the lowest empty state another band's, and moved the d states' centre up by up to 0.4 eV and the anion's p down by up to 0.6 in the five where those were compared, while another choice of orbitals often changes a share by 10 to 60% of itself."}, "notes": ["Our DFT code projects the states on free atoms' orbitals, made orthogonal by Löwdin's method, and our own script averages over energy, so counts and shares are approximate.", "A shell's centre is the mean energy of the middle 80% of its filled states, over all its element's atoms, and its marks are the means around their 10% and 90% points. Its count includes its share of the bonds, so a formally empty shell has one too.", "What a shell has below the lowest energy that is counted, as in the 2s bands of N, O and F, is left out, so its count can be short.", "Energies are from the valence-band top, and states are counted down to −12 eV. A shell may have gaps between its marks, so its centre is a mean and needn't be a level. Weight in a distant band can pull a mark far out, and the centre too.", "The U lowers the filled states of the shell that it acts on and raises the empty ones, so these figures depend on its size.", "The shares of the highest filled and the lowest empty state are means over any states that are degenerate with them. Those within 0.3 eV can differ, since a flatter band nearby can outweigh that state.", "The rest of the states lies in shells that aren't named, such as most elements' outer s, or in no orbital, as between the atoms. Most metals' empty p shells aren't projected on, so their neighbours' counts and shares take in part of that weight.", "The d shells of La and Ac are wide enough to take in part of the neighbours' states, so their weight in the filled states can be too high.", "The f shell of La is empty in the free atom, so its count is mixed in from other states, and its weight in the filled states depends much on the projection.", "The f shell of Ac is empty in the free atom, so its count is mixed in from other states, and its weight in the filled states depends much on the projection.", "The values leave out spin–orbit coupling.", "The remaining notes are on the crystal's structure and ground state.", "r²SCAN+U can choose the wrong magnetic order, or give one to a crystal that really has none."], "caution": "The crystal's structure or ground state is in some doubt; see the notes after the results.", "values": {"filled_shells": {"La 5d": {"electrons_per_atom": 1.0, "centre_eV": -4.53, "lower_mark_eV": -5.9, "upper_mark_eV": -2.7}, "La 4f": {"electrons_per_atom": 0.2, "centre_eV": -3.57, "lower_mark_eV": -5.2, "upper_mark_eV": -1.8}, "Cr 3d": {"electrons_per_atom": 3.9, "centre_eV": -4.98, "lower_mark_eV": -5.9, "upper_mark_eV": -1.6}, "Ac 6d": {"electrons_per_atom": 1.0, "centre_eV": -4.54, "lower_mark_eV": -5.9, "upper_mark_eV": -2.7}, "Ac 5f": {"electrons_per_atom": 0.4, "centre_eV": -3.81, "lower_mark_eV": -5.3, "upper_mark_eV": -2.1}, "O 2p": {"electrons_per_atom": 4.7, "centre_eV": -3.98, "lower_mark_eV": -5.6, "upper_mark_eV": -2.5}}, "shares_within_0.3_eV_of_the_valence_band_top_percent": {"O 2p": 47, "Cr 3d": 44, "La 5d": 2, "Ac 6d": 2, "Ac 5f": 1, "La 4f": 1, "the rest": 3}, "shares_within_0.3_eV_of_the_conduction_band_bottom_percent": {"Cr 3d": 57, "O 2p": 33, "La 5d": 2, "Ac 6d": 1, "La 4f": 1, "the rest": 5}, "shares_of_the_highest_filled_state_percent": {"O 2p": 52, "Cr 3d": 44, "Ac 6d": 1, "the rest": 3}, "shares_of_the_lowest_empty_state_percent": {"Cr 3d": 59, "O 2p": 30, "La 5d": 1, "Ac 6d": 1, "La 4f": 1, "Ac 5f": 1, "the rest": 7}}, "structure": {"cell": {"a": 7.527, "c": 6.588}, "sites": [["La", "2a", 0, 0, 0], ["Cr", "2b", 0, 0, 0.5], ["Cr", "2c", 0, 0.5, 0.25], ["Ac", "2d", 0, 0.5, 0.75], ["O", "8i", 0.1706, 0, 0.3311], ["O", "8i", 0.325, 0, 0.9134]], "relaxed_in": "r²SCAN+U (U = 1 eV on Cr)", "starting_structure": "a calculated one from the Alexandria database"}, "ground_state": {"method": "r²SCAN+U", "program": "our DFT code", "energy_above_hull_meV_per_atom": 24, "magnetic_order": "ferrimagnetic"}, "notes_on_the_results": {"notes": ["The remaining notes are on the crystal's structure and ground state.", "Its opposed Cr moments are equal, as in an antiferromagnet, and it counts as ferrimagnetic only because no symmetry relates their sites.", "The electrons with a U may settle in several states, and this is the lowest that a search found in this cell.", "In our tests on oxides of tetravalent or pentavalent Cr, so narrow a gap in r²SCAN with a U was typically a quarter of HSE06's. So it may be several times too narrow, though the only one that we could set against measurement was too wide."]}, "run_times": {"this_property": ["Our DFT code, r²SCAN+U single point with density of states (12 atoms, 6×6×6 k-mesh, 11×11×11 k-mesh for the density of states, spin-polarised): 98 s on 16 vCPUs (Intel Xeon)."]}}